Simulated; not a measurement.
{"formula": "CaEu2MoO6", "space_group": "P2_1/c", "property": "relaxed structure and formation energy", "method": {"name": "r²SCAN", "program": "dft", "known_error": "On oxides and halides in our tests, it missed measured formation enthalpies by 0.07 eV per atom and volumes by 1% on average. Its competing phases and elements may have used any of our builds. Put on one zero, their energies agreed within 0.13 meV per atom in nine of ten, but about one magnetic run in fifty ended in another state."}, "notes": ["A learned potential took the relaxation's first steps, and DFT finished it. No distortion of lower symmetry was looked for, except any that an order of spins or orbitals brings, so the crystal may be unstable against one.", "The hull is built from a list of measured and predicted phases of these elements, in the same method. Most of those were relaxed by a learned potential and then loosely by DFT, which in a few left the potential's cell as it was.", "In our tests the cohesive energies of 22 transition metals missed by 0.4 eV per atom on average, and a compound carries its elements' errors in proportion.", "A label such as O1 counts that element's sites, in the structure's order.", "r²SCAN can make the volume of a compound of divalent Eu 5% too small.", "r²SCAN can give a metal moments that are too large, or that the real one lacks, and can choose the wrong order."], "caution": "Some of these results are doubtful; see the notes after them.", "structure": {"cell": {"a": 5.641, "b": 5.881, "c": 9.859, "beta": 124.76}, "sites": [["Ca", "2a", 0, 0, 0], ["Eu", "4e", 0.2652, 0.0589, 0.7487], ["Mo", "2d", 0.5, 0, 0.5], ["O", "4e", 0.1652, 0.0401, 0.2714], ["O", "4e", 0.2681, 0.6804, 0.0497], ["O", "4e", 0.3878, 0.2235, 0.0622]], "relaxed_in": "r²SCAN", "before_relaxation": {"source": "a guess, made by putting other elements into another crystal's structure, and relaxing or resizing it with learned potentials", "space_group": "P2_1/c", "cell": {"a": 5.655, "b": 5.86, "c": 9.882, "beta": 124.81}, "sites": [["Ca", "2a", 0, 0, 0], ["Eu", "4e", 0.2668, 0.06, 0.7488], ["Mo", "2d", 0.5, 0, 0.5], ["O", "4e", 0.1625, 0.0384, 0.2725], ["O", "4e", 0.2726, 0.682, 0.0524], ["O", "4e", 0.3877, 0.2219, 0.0644]]}}, "values": {"formation_energy_eV_per_atom": -2.968, "energy_above_hull_meV_per_atom": 0, "cohesive_energy_eV_per_atom": 5.88, "band_gap_eV": 0.0, "states_at_fermi_level_per_eV_per_atom": 0.4, "unenhanced_sommerfeld_coefficient_mJ_per_K2_per_mol_of_atoms": 0.95, "density_g_per_cm3": 6.62, "volume_Å3_per_atom": 13.44, "magnetic_order": "ferromagnetic", "kind_of_order_is_decided_in_this_method": true, "net_moment_μB_per_formula_unit": 14.0, "dimensions_of_bonding": 3, "is_polar": false, "nearest_neighbours_Å": {"Mo–O": 1.95, "Ca–O": 2.28, "Eu–O": 2.39}, "neighbours": {"Ca": "6 O (2 at 2.28, 2 at 2.29 and 2 at 2.31 Å) [CaO₆ octahedron, angles 86 to 94°]", "Eu": "8 O at 2.39 to 2.92 Å [1 more O at 3.38 Å]", "Mo": "6 O (2 at 1.95, 2 at 1.96 and 2 at 1.97 Å) [MoO₆ octahedron]", "O1": "1 Mo at 1.96 Å, 1 Ca at 2.29 Å and 2 Eu at 2.39 and 2.46 Å", "O2": "1 Mo at 1.95 Å, 1 Ca at 2.28 Å and 3 Eu (1 at 2.42, 1 at 2.70 and 1 at 2.85 Å)", "O3": "1 Mo at 1.97 Å, 1 Ca at 2.31 Å and 3 Eu (1 at 2.43, 1 at 2.64 and 1 at 2.92 Å)"}, "shortest_distances_of_other_pairs_Å": {"Ca–Eu": 3.29, "Eu–Mo": 3.3, "Eu–Eu": 3.95}, "lowest_mixture_of_other_formulas": [{"formula": "Eu3MoO6", "space_group": "R-3", "share_of_atoms": 0.5, "formation_energy_eV_per_atom": -2.945, "structure_is_by_analogy": true}, {"formula": "EuMoO4", "space_group": "I4_1/a", "share_of_atoms": 0.3, "formation_energy_eV_per_atom": -2.77, "structure_is_from": "the Materials Project"}, {"formula": "CaO", "space_group": "Fm-3m", "share_of_atoms": 0.2, "formation_energy_eV_per_atom": -3.219, "structure_is_from": "the Materials Project"}], "energy_above_that_mixture_meV_per_atom": -21}, "notes_on_the_results": {"notes": ["The states at the Fermi level are averaged over about 0.1 eV. Its bands overlap so little that this average may be what gives it most of them, so they and the Sommerfeld coefficient are only rough.", "Through its 6 O, Ca shares faces with 2 Eu, edges with 4 Eu, and corners with 2 Eu and 6 Mo. Through its 8 O, Eu shares faces with 1 Ca and 1 Mo, edges with 2 Ca, 4 Eu and 2 Mo, and corners with 1 Ca, 6 Eu and 1 Mo. Through its 6 O, Mo shares faces with 2 Eu, edges with 4 Eu, and corners with 6 Ca and 2 Eu.", "The formation energy is relative to fcc Ca, distorted bcc Eu (antiferromagnetic in r²SCAN), bcc Mo and O₂ molecules.", "Learned potentials relaxed some other structures of this formula and put them higher, and DFT didn't calculate them. The nearest is in space group Fm-3m, and is estimated to lie about 80 meV per atom higher.", "The relaxed crystal is itself among the listed phases, one built by analogy with a form of Sr₂CaMoO₆.", "Any gap is under 0.05 eV, as the valence and conduction bands touch or nearly do. r²SCAN puts europium's filled 4f states too high, which often closes a gap, and then makes its magnetic order unreliable. In that functional the crystal's electrons nearly fill whole bands, so the real one may well be a semiconductor."]}, "run_times": {"relaxation_and_ground_state": ["The learned potential PET-OMat, first guess at the structure, which DFT may not use (20 atoms): 10 s on 4 vCPUs (Intel Xeon).", "r²SCAN single point (20 atoms, 36 k-points, spin-polarised): 37 s on 4 vCPUs (Intel Xeon).", "r²SCAN single point, 15 runs (spin-polarised): from 17 s (20 atoms, 96 k-points, light settings) to 2.0 min (40 atoms, 180 k-points) on 16 vCPUs, summing to 11 min.", "r²SCAN relaxation, 2 runs (spin-polarised): 74 s (20 atoms, 150 k-points, 7 steps) and 2.3 min (40 atoms, 180 k-points, 5 steps) on 16 vCPUs (Intel Xeon).", "r²SCAN single point with band energies, 3 runs (20 atoms, 360 k-points, spin-polarised): from 42 s (bands at 10 k-points) to 92 s (bands at 30 k-points) on 16 vCPUs (Intel Xeon), summing to 3.6 min.", "Together these used 5.0 vCPU-hours."]}}